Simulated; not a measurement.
{"subject": "A step of wet etching: the Si–O bond of Si(OH)₃–OSi(OH)₂F, attacked in water by OH⁻, with 3 further water molecules", "context": "The cluster is a free molecule that stands for one site of SiO₂, with no lattice to hold it. The etchant is met in TMAH, KOH and ammonia baths. Clusters and etchants are crossed systematically, so this needn't be a workable etch, and one step's rate isn't a film's etch rate.", "cluster_smiles": "O[Si](O)(F)[O:2][Si:1](O)(O)O", "etchant_smiles": "[OH-:3]", "numbered_atoms": "1 is the centre, 2 leaves it, and 3 or an atom like it attacks. Protons on N, O, S and halogens are free to move, so the names are of the starting forms.", "total_charge": -1, "method": {"search": "A learned potential (OrbMol-v2), with a correction for the solvent that we fitted to DFT, searched at random for the complexes, intermediates and saddles, with protons passing directly or by way of the other molecules. It kept only paths on which the named etchant breaks the named bond, though a water may bind the centre too, and which leave the cluster's other bonds whole. So an attack by another of the molecules, on another bond or on a capping group may be faster. Most of that search ran on a quicker network that we taught to copy the potential, which then refined the lowest. All structures are closed shells, so no path by way of radicals, or of the solid's own electrons and holes, was searched.", "structures_and_vibrations": "B3LYP-D4 in PySCF, in a C-PCM continuum of water with SMD's radii (but at least 2 Å for metals), then converged the lowest candidates, followed each saddle downhill to both its ends by relaxations in short steps, and gave the vibrations, by differences of its forces. Its basis is def2-SVP on H to F, and def2-TZVP on heavier atoms without the main groups' f functions, with diffuse functions on N, chalcogens and halogens. Every structure, vibration and energy here is from DFT or beyond. ", "energies": "Final energies are single points by PySCF, in the def2-TZVPD basis with density fitting, in SMD's continuum of water at 25 °C, with SMD18's radii for Br and I and at least 2 Å for each metal. Elements past Kr have def2's scalar-relativistic core potentials, and there is no other relativity, no spin–orbit coupling and no counterpoise correction. The second continuum is C-PCM, with 1.2 times the van der Waals radii (1.32 Å for H, and at least 2.4 Å for metals) and no surface tensions. The values in a vacuum are on the same structures. There most ions with two or more negative charges don't bind their last electrons, which only the basis holds in. CCSD(T) is a composite estimate of its basis limit in a vacuum, with ωB97M-V's solvation energy added: Hartree–Fock in quadruple zeta, MP2's correlation extrapolated from triple and quadruple zeta (both by PySCF), and Psi4's DLPNO-CCSD(T) less its local MP2 in triple zeta, with its normal cut-offs, but for a tight one on pairs and looser ones on triples. The bases are jun-cc-pV(n+d)Z for H, B to F and Al to Cl, cc-pwCVnZ for the d block, and aug-cc-pwCVnZ less its highest diffuse shell for the heavier p block, with core potentials from Cu on. The d block's outer cores and the heavier p block's d shells are correlated, and other cores are frozen. On 14 small reactions of ours, the local approximation was 0.014 eV (0.6% of their mean size) from canonical CCSD(T) on average, and at most 0.04 eV (3%), and bound every complex a little too weakly.", "charges_and_bond_orders": "Charges, Wiberg's bond orders (both in intrinsic atomic orbitals) and frontier levels are ωB97M-V's in SMD. Atoms are numbered by their lines in that point's own structure, and angles are in degrees.", "free_energies": "A free energy adds to each method's energy the zero-point and thermal terms of a rigid rotor and harmonic oscillator, with Grimme's free-rotor entropy for soft modes, at 1 mol/L. Each state is the lowest arrangement that was found for it, with no symmetry number or entropy of conformers, so values are for one bond. Changes of conformer and of hydrogen bonds, the moves of protons away from an intermediate's centre or within the reactants' and products' complexes, and a metal's uptake of water are all taken to be fast.", "barriers_and_rates": "The barrier is the largest rise in free energy along the path, from the separate reactants, their complex, or any intermediate that is reached before that rise's top. B3LYP-D4, with estimated thermal terms, judges which minima off the path are so reached. But where such a minimum seemed deep enough to raise the barrier, and its way in lay within about 30 kJ/mol of that top, ωB97M-V at 25 °C settles it for all methods. Every method's barrier is along the path that is lowest by ωB97M-V, which needn't be its own lowest. Rates are Eyring's, with no tunnelling or recrossing. The continuum is that of pure water at 25 °C at every temperature, which is a rough stand-in for a hot or concentrated bath, and its own entropy is counted in the energy. Bringing molecules together costs a gas's entropy here, so a barrier from the separate reactants probably grows too fast with temperature, by roughly 15 kJ/mol in 100 K, and these rates give no reliable activation energy."}, "known_errors": "These calculations missed their check against measurements, in every method. On 31 measured rates of molecules in water, ωB97M-V's barriers are 13 kJ/mol (17%) off on average, which is over a hundredfold in rate. It orders 49 of 53 clearly different pairs of molecules' rates rightly, but its differences are about as far off as the measured ones are large. Against 19 etch rates of Si, Ge and their compounds, each taken as one site's barrier, it's 27 kJ/mol (30%) off, and orders only 16 of 21 clear pairs rightly, so it doesn't predict selectivities. Its 22 activation energies are 30 kJ/mol (51%) too low on average. No molecule tested an oxidation, fluoride's attack on Si, or any bond of Si or Ge but Si–O, and nothing tested HfO₂, ZrO₂, a low-k film or any III–V compound but AlN. For Si–O bonds, ωB97M-V's barriers are 13 kJ/mol (19%) too high on average for four methylsiloxanes with H₃O⁺ and OH⁻, but 30 (30%) too low against six etch rates of silica. Water's own path also runs in such a bath, so a barrier above water's doesn't mean that this etchant slows the step. In our own tests, three new searches in place of the one, with an earlier and less thorough way of following them up, moved 102 barriers by 4 kJ/mol (6%) on average, 13 of them by over 10, and by at most 26. Converging and vibrating the structures again in a triple-zeta basis on every atom moved 21 smaller cases' barriers by 1.2 kJ/mol (1.4%) on average, and by at most 4. The forces leave out the grid's response. Adding it, on a finer grid, moved 34 structures' free energies by 0.3 kJ/mol on average (0.4% of a typical barrier), and by at most 3.", "separate_reactants": {"about": "The zero of every level is the cluster alone at 1 mol/L, and the etchant together with its waters at 1 mol/L, each in the continuum.", "cluster": {"centre": "Si2", "centre's_charge": 1.98, "centre's_neighbours": [{"atoms": "Si2–O5", "group": "O(Si), which leaves", "length_ang": 1.629, "bond_order": 0.68, "charge": -1.03, "hydrogen_bonds_accepted": 0}, {"atoms": "Si2–O1", "group": "OH", "length_ang": 1.629, "bond_order": 0.76, "charge": -0.91, "hydrogen_bonds_accepted": 0, "angle_from_the_leaving_atom": 112}, {"atoms": "Si2–O3", "group": "OH", "length_ang": 1.634, "bond_order": 0.76, "charge": -0.91, "hydrogen_bonds_accepted": 0, "angle_from_the_leaving_atom": 104}, {"atoms": "Si2–O4", "group": "OH", "length_ang": 1.628, "bond_order": 0.76, "charge": -0.91, "hydrogen_bonds_accepted": 0, "angle_from_the_leaving_atom": 111}], "highest_filled_eV": -11.588, "lowest_empty_eV": 0.46, "imaginary_modes_counted_as_real_per_cm": ["20i"]}, "etchant_with_its_waters": {"molecules": "OH⁻ + 3 H₂O", "highest_filled_eV": -9.85}}, "mechanism": "associative: the centre takes a new group, and the bond breaks afterwards", "lowest_path_found": [{"point": "the reactants' complex", "molecules": "Si₂H₄O₆F⁻ + 4 H₂O", "free_energy_at_25_C_kJ_per_mol": {"ωB97M-V": -43.5, "PBE0-D3(BJ)": -48.3, "r²SCAN-D4": -51.0, "LC-ωPBE-D3(BJ)": -39.2, "ωB97M-V in C-PCM": -51.9}, "energy_without_thermal_terms_by_ωB97M-V_kJ_per_mol": -127.8, "centre": "Si6", "centre's_charge": 1.95, "centre's_neighbours": [{"atoms": "Si6–O5", "group": "O(Si), which leaves", "length_ang": 1.636, "bond_order": 0.7, "charge": -1.03, "hydrogen_bonds_accepted": 0}, {"atoms": "Si6–O7", "group": "OH", "length_ang": 1.635, "bond_order": 0.75, "charge": -0.92, "hydrogen_bonds_accepted": 0, "angle_from_the_leaving_atom": 111}, {"atoms": "Si6–O8", "group": "OH", "length_ang": 1.631, "bond_order": 0.76, "charge": -0.95, "hydrogen_bonds_accepted": 0, "angle_from_the_leaving_atom": 111}, {"atoms": "Si6–O9", "group": "OH", "length_ang": 1.633, "bond_order": 0.76, "charge": -0.95, "hydrogen_bonds_accepted": 0, "angle_from_the_leaving_atom": 109}]}, {"point": "saddle 1", "what": "Between the two ends of its descents, Si6–O10 forms, H20 moves from O10 to O11 and H21 moves from O11 to O1.", "unstable_mode_per_cm": "979i", "that_mode_mostly_changes": ["O10–H20", "O11–H20", "O1–H21", "O11–H21"], "free_energy_at_25_C_kJ_per_mol": {"ωB97M-V": 24.6, "PBE0-D3(BJ)": 19.5, "r²SCAN-D4": 7.5, "LC-ωPBE-D3(BJ)": 26.5, "ωB97M-V in C-PCM": 21.2}, "energy_without_thermal_terms_by_ωB97M-V_kJ_per_mol": -66.9, "centre": "Si6", "centre's_charge": 1.88, "centre's_neighbours": [{"atoms": "Si6–O5", "group": "O(Si), which leaves", "length_ang": 1.665, "bond_order": 0.66, "charge": -1.03, "hydrogen_bonds_accepted": 0}, {"atoms": "Si6–O7", "group": "OH", "length_ang": 1.75, "bond_order": 0.58, "charge": -0.91, "hydrogen_bonds_accepted": 1, "angle_from_the_leaving_atom": 95}, {"atoms": "Si6–O8", "group": "OH", "length_ang": 1.691, "bond_order": 0.67, "charge": -0.9, "hydrogen_bonds_accepted": 1, "angle_from_the_leaving_atom": 122}, {"atoms": "Si6–O9", "group": "OH", "length_ang": 1.673, "bond_order": 0.71, "charge": -0.92, "hydrogen_bonds_accepted": 0, "angle_from_the_leaving_atom": 115}, {"atoms": "Si6–O10", "group": "OH", "length_ang": 1.879, "bond_order": 0.44, "charge": -0.79, "hydrogen_bonds_accepted": 1, "angle_from_the_leaving_atom": 87}], "other_changing_bonds": [{"atoms": "O1–H21", "length_ang": 1.303, "bond_order": 0.34}, {"atoms": "O10–H20", "length_ang": 1.218, "bond_order": 0.41}, {"atoms": "O11–H20", "length_ang": 1.203, "bond_order": 0.43}, {"atoms": "O11–H21", "length_ang": 1.134, "bond_order": 0.5}]}, {"point": "intermediate 1", "what": "an adduct", "molecules": "Si₂H₆O₇F⁻ + 3 H₂O", "free_energy_at_25_C_kJ_per_mol": {"ωB97M-V": -9.2, "PBE0-D3(BJ)": -4.3, "r²SCAN-D4": -10.5, "LC-ωPBE-D3(BJ)": -1.6, "ωB97M-V in C-PCM": -15.5}, "energy_without_thermal_terms_by_ωB97M-V_kJ_per_mol": -110.0, "centre": "Si6", "centre's_charge": 1.87, "centre's_neighbours": [{"atoms": "Si6–O5", "group": "O(Si), which leaves", "length_ang": 1.755, "bond_order": 0.53, "charge": -1.03, "hydrogen_bonds_accepted": 0}, {"atoms": "Si6–O7", "group": "OH", "length_ang": 1.7, "bond_order": 0.65, "charge": -0.89, "hydrogen_bonds_accepted": 1, "angle_from_the_leaving_atom": 90}, {"atoms": "Si6–O8", "group": "OH", "length_ang": 1.762, "bond_order": 0.58, "charge": -0.97, "hydrogen_bonds_accepted": 0, "angle_from_the_leaving_atom": 179}, {"atoms": "Si6–O9", "group": "OH", "length_ang": 1.69, "bond_order": 0.69, "charge": -0.93, "hydrogen_bonds_accepted": 0, "angle_from_the_leaving_atom": 90}, {"atoms": "Si6–O10", "group": "OH", "length_ang": 1.717, "bond_order": 0.61, "charge": -0.86, "hydrogen_bonds_accepted": 2, "angle_from_the_leaving_atom": 89}]}, {"point": "saddle 2", "what": "Between the two ends of its descents, Si6–O5 breaks.", "unstable_mode_per_cm": "144i", "that_mode_mostly_changes": ["O5–Si6"], "free_energy_at_25_C_kJ_per_mol": {"ωB97M-V": 8.1, "PBE0-D3(BJ)": 13.9, "r²SCAN-D4": 8.5, "LC-ωPBE-D3(BJ)": 17.6, "ωB97M-V in C-PCM": 4.8}, "energy_without_thermal_terms_by_ωB97M-V_kJ_per_mol": -82.2, "centre": "Si6", "centre's_charge": 1.88, "centre's_neighbours": [{"atoms": "Si6–O5", "group": "O(Si), which leaves", "length_ang": 2.204, "bond_order": 0.26, "charge": -1.05, "hydrogen_bonds_accepted": 1}, {"atoms": "Si6–O7", "group": "OH", "length_ang": 1.698, "bond_order": 0.64, "charge": -0.96, "hydrogen_bonds_accepted": 0, "angle_from_the_leaving_atom": 173}, {"atoms": "Si6–O8", "group": "OH", "length_ang": 1.658, "bond_order": 0.72, "charge": -0.93, "hydrogen_bonds_accepted": 0, "angle_from_the_leaving_atom": 88}, {"atoms": "Si6–O9", "group": "OH", "length_ang": 1.656, "bond_order": 0.73, "charge": -0.94, "hydrogen_bonds_accepted": 0, "angle_from_the_leaving_atom": 84}, {"atoms": "Si6–O10", "group": "OH", "length_ang": 1.665, "bond_order": 0.71, "charge": -0.93, "hydrogen_bonds_accepted": 0, "angle_from_the_leaving_atom": 80}]}, {"point": "the products' complex", "molecules": "SiH₂O₃F⁻ + SiH₄O₄ + 3 H₂O", "free_energy_at_25_C_kJ_per_mol": {"ωB97M-V": -25.7, "PBE0-D3(BJ)": -30.9, "r²SCAN-D4": -35.0, "LC-ωPBE-D3(BJ)": -19.3, "ωB97M-V in C-PCM": -31.5}, "energy_without_thermal_terms_by_ωB97M-V_kJ_per_mol": -118.0, "centre": "Si6", "centre's_charge": 1.93, "centre's_neighbours": [{"atoms": "Si6–O5", "group": "O(Si), which leaves", "length_ang": 3.441, "bond_order": 0, "charge": -1.09, "hydrogen_bonds_accepted": 2}, {"atoms": "Si6–O7", "group": "OH", "length_ang": 1.641, "bond_order": 0.72, "charge": -0.92, "hydrogen_bonds_accepted": 1}, {"atoms": "Si6–O8", "group": "OH", "length_ang": 1.64, "bond_order": 0.74, "charge": -0.92, "hydrogen_bonds_accepted": 0}, {"atoms": "Si6–O9", "group": "OH", "length_ang": 1.628, "bond_order": 0.78, "charge": -0.97, "hydrogen_bonds_accepted": 0}, {"atoms": "Si6–O10", "group": "OH", "length_ang": 1.638, "bond_order": 0.75, "charge": -0.95, "hydrogen_bonds_accepted": 0}]}], "barrier": {"at_25_C_kJ_per_mol": {"ωB97M-V": 68.2, "PBE0-D3(BJ)": 67.8, "r²SCAN-D4": 59.5, "LC-ωPBE-D3(BJ)": 65.6, "ωB97M-V in C-PCM": 73.1}, "range_over_the_methods_kJ_per_mol": 13.6, "that_range_as_percent_of_ωB97M-V's_barrier": 20, "by_ωB97M-V_it_runs": "from the reactants' complex to saddle 1", "its_parts_by_ωB97M-V_kJ_per_mol": {"energy_in_a_vacuum": 60.3, "the_continuum": 0.7, "zero_point_energy": -3.9, "thermal_enthalpy": -8.4, "minus_T_times_entropy": 19.5}, "the_same_rise_by_the_structures'_B3LYP-D4_kJ_per_mol": 82.0}, "rates": [{"celsius": 25, "barrier_by_ωB97M-V_kJ_per_mol": 68.2, "log10_of_the_rate_per_second_with_1_mol_per_L_of_etchant": {"ωB97M-V": 0.9, "PBE0-D3(BJ)": 0.9, "r²SCAN-D4": 2.4, "LC-ωPBE-D3(BJ)": 1.3, "ωB97M-V in C-PCM": 0.0}, "log10_of_the_dilute_rate_constant_from_the_separate_reactants_by_ωB97M-V_L_per_mol_s": 8.5}, {"celsius": 80, "barrier_by_ωB97M-V_kJ_per_mol": 71.0, "log10_of_the_rate_per_second_with_1_mol_per_L_of_etchant": {"ωB97M-V": 2.4, "PBE0-D3(BJ)": 2.4, "r²SCAN-D4": 3.8, "LC-ωPBE-D3(BJ)": 2.7, "ωB97M-V in C-PCM": 1.6}}], "another_path": {"mechanism": "associative: the centre takes a new group, and the bond breaks afterwards", "points": ["the reactants' complex", {"point": "saddle 3", "what": "Between the two ends of its descents, Si6–O10 forms.", "unstable_mode_per_cm": "118i", "that_mode_mostly_changes": ["Si6–O10"], "free_energy_at_25_C_kJ_per_mol": {"ωB97M-V": 16.2, "PBE0-D3(BJ)": 20.1, "r²SCAN-D4": 12.7, "LC-ωPBE-D3(BJ)": 24.5, "ωB97M-V in C-PCM": 14.8}, "energy_without_thermal_terms_by_ωB97M-V_kJ_per_mol": -80.0, "note": "By ωB97M-V, with the thermal terms, it lies under a neighbouring minimum, and so is no barrier from that side.", "centre": "Si6", "centre's_charge": 1.9, "centre's_neighbours": [{"atoms": "Si6–O5", "group": "O(Si), which leaves", "length_ang": 1.638, "bond_order": 0.7, "charge": -1.03, "hydrogen_bonds_accepted": 0}, {"atoms": "Si6–O7", "group": "OH", "length_ang": 1.706, "bond_order": 0.64, "charge": -0.91, "hydrogen_bonds_accepted": 1, "angle_from_the_leaving_atom": 101}, {"atoms": "Si6–O8", "group": "OH", "length_ang": 1.655, "bond_order": 0.72, "charge": -0.91, "hydrogen_bonds_accepted": 0, "angle_from_the_leaving_atom": 118}, {"atoms": "Si6–O9", "group": "OH", "length_ang": 1.655, "bond_order": 0.73, "charge": -0.91, "hydrogen_bonds_accepted": 0, "angle_from_the_leaving_atom": 113}, {"atoms": "Si6–O10", "group": "OH₂", "length_ang": 2.219, "bond_order": 0.23, "charge": -0.73, "hydrogen_bonds_accepted": 0, "angle_from_the_leaving_atom": 85}]}, {"point": "intermediate 2", "what": "an adduct", "molecules": "Si₂H₆O₇F⁻ + 3 H₂O", "free_energy_at_25_C_kJ_per_mol": {"ωB97M-V": 16.7, "PBE0-D3(BJ)": 19.4, "r²SCAN-D4": 11.7, "LC-ωPBE-D3(BJ)": 23.4, "ωB97M-V in C-PCM": 15.4}, "energy_without_thermal_terms_by_ωB97M-V_kJ_per_mol": -81.4, "centre": "Si6", "centre's_charge": 1.89, "centre's_neighbours": [{"atoms": "Si6–O5", "group": "O(Si), which leaves", "length_ang": 1.648, "bond_order": 0.69, "charge": -1.03, "hydrogen_bonds_accepted": 0}, {"atoms": "Si6–O7", "group": "OH", "length_ang": 1.724, "bond_order": 0.62, "charge": -0.91, "hydrogen_bonds_accepted": 1, "angle_from_the_leaving_atom": 99}, {"atoms": "Si6–O8", "group": "OH", "length_ang": 1.661, "bond_order": 0.71, "charge": -0.91, "hydrogen_bonds_accepted": 0, "angle_from_the_leaving_atom": 119}, {"atoms": "Si6–O9", "group": "OH", "length_ang": 1.662, "bond_order": 0.72, "charge": -0.92, "hydrogen_bonds_accepted": 0, "angle_from_the_leaving_atom": 114}, {"atoms": "Si6–O10", "group": "OH₂", "length_ang": 2.066, "bond_order": 0.3, "charge": -0.71, "hydrogen_bonds_accepted": 0, "angle_from_the_leaving_atom": 87}]}, {"point": "saddle 4", "what": "Between the two ends of its descents, H20 moves from O10 to O11 and H21 moves from O11 to O1.", "unstable_mode_per_cm": "966i", "that_mode_mostly_changes": ["O10–H20", "O11–H20", "O1–H21", "O11–H21"], "free_energy_at_25_C_kJ_per_mol": {"ωB97M-V": 24.8, "PBE0-D3(BJ)": 19.8, "r²SCAN-D4": 7.7, "LC-ωPBE-D3(BJ)": 26.6, "ωB97M-V in C-PCM": 22.2}, "energy_without_thermal_terms_by_ωB97M-V_kJ_per_mol": -66.8, "centre": "Si6", "centre's_charge": 1.87, "centre's_neighbours": [{"atoms": "Si6–O5", "group": "O(Si), which leaves", "length_ang": 1.667, "bond_order": 0.65, "charge": -1.03, "hydrogen_bonds_accepted": 0}, {"atoms": "Si6–O7", "group": "OH", "length_ang": 1.766, "bond_order": 0.57, "charge": -0.92, "hydrogen_bonds_accepted": 1, "angle_from_the_leaving_atom": 94}, {"atoms": "Si6–O8", "group": "OH", "length_ang": 1.692, "bond_order": 0.67, "charge": -0.9, "hydrogen_bonds_accepted": 1, "angle_from_the_leaving_atom": 122}, {"atoms": "Si6–O9", "group": "OH", "length_ang": 1.676, "bond_order": 0.71, "charge": -0.92, "hydrogen_bonds_accepted": 0, "angle_from_the_leaving_atom": 117}, {"atoms": "Si6–O10", "group": "OH", "length_ang": 1.848, "bond_order": 0.45, "charge": -0.79, "hydrogen_bonds_accepted": 1, "angle_from_the_leaving_atom": 87}], "other_changing_bonds": [{"atoms": "O1–H21", "length_ang": 1.304, "bond_order": 0.34}, {"atoms": "O10–H20", "length_ang": 1.219, "bond_order": 0.41}, {"atoms": "O11–H20", "length_ang": 1.201, "bond_order": 0.43}, {"atoms": "O11–H21", "length_ang": 1.133, "bond_order": 0.5}]}, "intermediate 1", "saddle 2", "the products' complex"], "barrier_at_25_C_kJ_per_mol": {"ωB97M-V": 68.4, "PBE0-D3(BJ)": 68.4, "r²SCAN-D4": 63.7, "LC-ωPBE-D3(BJ)": 65.8, "ωB97M-V in C-PCM": 74.1}}, "net_reaction": {"about": "That bond's reaction with the neutral reagent, between separate molecules in the continuum with no explicit water, each at 1 mol/L but for water, which is pure. Against eight measured equilibria, ωB97M-V's net reactions are 28 kJ/mol (109%) too favourable for the four in which HF replaces a borate's OH, and 6 (47%) off on average for the rest.", "smiles": "O + O[Si](O)(O)O[Si](O)(O)F >> O[Si](O)(O)F + O[Si](O)(O)O", "free_energy_at_25_C_kJ_per_mol": {"ωB97M-V": 1.9, "PBE0-D3(BJ)": 2.2, "r²SCAN-D4": 1.5, "LC-ωPBE-D3(BJ)": 3.6, "CCSD(T)": 3.9, "ωB97M-V in C-PCM": 2.9}, "energy_without_thermal_terms_by_ωB97M-V_kJ_per_mol": 19.5}, "starts_in_the_search": 10137, "series": ["Si(OH)₃ bound to another Si through O, in which what changes is the group that leaves", "Si(OH)₃–OSi(OH)₂F with each etchant"], "structures_ang": {"the separate cluster": ["O -1.373 -2.008 1.056", "Si -1.193 -0.834 -0.059", "O -0.459 -1.336 -1.431", "O -2.723 -0.322 -0.278", "O -0.245 0.373 0.488", "Si 1.176 1.127 0.499", "O 1.483 1.993 -0.837", "O 2.341 0.025 0.709", "F 1.125 2.130 1.755", "H -0.593 -2.498 1.358", "H -0.848 -2.066 -1.935", "H -2.898 0.391 -0.910", "H 0.929 2.752 -1.075", "H 3.277 0.275 0.660"], "the reactants' complex": ["O 0.235 -0.322 0.871", "Si 1.162 0.613 -0.012", "O 0.962 2.221 0.179", "F 2.730 0.307 0.313", "O 1.031 0.324 -1.621", "Si 0.354 -0.707 -2.695", "O 0.895 -0.403 -4.208", "O 0.842 -2.236 -2.406", "O -1.269 -0.527 -2.670", "O -0.546 0.462 3.275", "O 0.422 -2.887 0.183", "O -2.234 -0.430 -0.150", "O 0.191 3.007 2.647", "H 0.326 -1.952 0.529", "H 0.715 2.552 1.084", "H 0.629 0.423 -4.638", "H 0.699 -2.572 -1.479", "H -1.704 -0.466 -1.776", "H -0.269 0.120 2.373", "H -0.448 -3.296 0.309", "H -1.506 0.340 3.311", "H -2.688 0.400 0.056", "H -1.350 -0.368 0.313", "H -0.106 2.125 2.993", "H 0.928 3.270 3.219"], "saddle 1": ["O 2.163 -0.767 0.443", "Si 1.075 -0.559 1.593", "O 0.389 -1.943 2.137", "F 1.764 0.041 2.936", "O -0.039 0.541 1.166", "Si -1.126 1.027 0.003", "O -2.369 -0.121 0.449", "O -1.112 0.377 -1.559", "O -2.077 2.339 0.417", "O 0.205 2.197 -0.621", "O 2.422 1.261 -0.876", "O 0.712 -1.845 -1.678", "O -1.346 -2.677 0.163", "H 3.070 1.847 -0.456", "H -0.253 -2.351 1.500", "H -2.666 -0.038 1.366", "H -1.844 -0.242 -1.701", "H -1.630 3.194 0.342", "H -0.025 2.617 -1.465", "H 1.332 1.756 -0.755", "H 2.368 0.310 -0.261", "H 1.334 -1.562 -0.965", "H 0.176 -1.041 -1.833", "H -1.816 -1.808 0.229", "H -0.707 -2.551 -0.571"], "intermediate 1": ["O 2.211 -0.164 1.298", "Si 0.721 -0.075 1.969", "O 0.288 -1.549 2.513", "F 0.873 0.791 3.332", "O -0.331 0.656 1.038", "Si -1.379 0.875 -0.352", "O -2.245 -0.515 0.100", "O -2.463 1.073 -1.727", "O -1.755 2.436 0.174", "O -0.023 0.649 -1.381", "O 2.393 1.670 -0.665", "O 1.323 -1.780 -1.147", "O -0.788 -2.821 0.388", "H 3.041 1.460 -1.354", "H -0.102 -2.145 1.818", "H -3.004 -0.663 -0.484", "H -2.510 1.982 -2.053", "H -1.268 2.672 0.977", "H -0.270 0.738 -2.314", "H 1.522 1.364 -1.025", "H 2.411 0.523 0.608", "H 0.854 -0.927 -1.300", "H 1.945 -1.566 -0.431", "H -1.400 -2.058 0.248", "H -0.045 -2.628 -0.230"], "saddle 2": ["O 0.879 -2.426 0.145", "Si -0.668 -1.939 -0.044", "O -1.278 -2.468 -1.487", "F -1.478 -2.768 1.096", "O -0.933 -0.388 0.073", "Si -1.196 1.272 -1.353", "O -1.484 2.659 -2.289", "O -1.598 0.138 -2.493", "O 0.419 1.533 -1.095", "O -2.337 1.700 -0.219", "O 2.372 0.705 2.504", "O 2.378 -0.226 -0.025", "O -0.334 0.715 2.436", "H 1.544 -1.692 0.059", "H -0.910 -3.260 -1.906", "H -0.883 2.763 -3.038", "H -1.521 -0.806 -2.257", "H 0.952 0.831 -0.671", "H -2.433 1.006 0.450", "H 1.379 0.727 2.551", "H 2.643 0.047 3.162", "H 2.503 0.110 0.903", "H 3.241 -0.161 -0.459", "H -0.562 0.314 1.549", "H -0.698 1.613 2.407"], "the products' complex": ["O 0.101 -2.222 1.923", "Si -1.212 -1.252 1.713", "O -2.009 -1.638 0.324", "F -2.218 -1.823 2.857", "O -0.925 0.297 1.877", "Si -1.033 1.575 -1.316", "O -1.092 -0.018 -1.707", "O -1.715 2.386 -2.568", "O -1.906 1.829 0.035", "O 0.519 2.072 -1.157", "O 1.427 1.199 1.242", "O 2.209 -1.248 0.440", "O 1.192 -1.307 -2.105", "H 0.911 -1.968 1.420", "H -1.763 -1.091 -0.459", "H -0.234 -0.491 -1.912", "H -1.835 3.343 -2.483", "H -1.594 1.264 0.823", "H 0.955 1.844 -0.296", "H 0.534 0.871 1.600", "H 1.817 1.765 1.924", "H 3.126 -1.508 0.614", "H 2.116 -0.312 0.756", "H 1.609 -1.335 -1.209", "H 1.021 -2.232 -2.336"], "saddle 3": ["O 2.050 -0.564 0.564", "Si 0.952 -0.320 1.671", "O 0.264 -1.675 2.301", "F 1.570 0.390 2.997", "O -0.228 0.717 1.196", "Si -1.277 0.990 -0.032", "O -2.391 -0.284 0.185", "O -0.824 0.557 -1.564", "O -2.247 2.308 0.210", "O 0.112 2.634 -0.575", "O 2.508 1.505 -0.972", "O 1.204 -2.212 -1.346", "O -1.068 -2.789 0.153", "H 2.581 1.178 -1.880", "H -0.233 -2.210 1.634", "H -2.782 -0.356 1.068", "H -1.213 -0.280 -1.858", "H -3.168 2.084 0.412", "H 1.024 2.263 -0.751", "H 0.225 3.251 0.164", "H 2.369 0.681 -0.400", "H 0.962 -1.648 -2.096", "H 1.561 -1.577 -0.654", "H -1.628 -1.988 0.052", "H -0.323 -2.655 -0.482"], "intermediate 2": ["O 2.048 -0.562 0.548", "Si 0.957 -0.323 1.667", "O 0.272 -1.685 2.289", "F 1.595 0.366 2.995", "O -0.216 0.724 1.211", "Si -1.228 1.042 -0.050", "O -2.357 -0.242 0.170", "O -0.800 0.551 -1.579", "O -2.249 2.328 0.210", "O 0.067 2.571 -0.554", "O 2.450 1.530 -0.954", "O 1.221 -2.261 -1.325", "O -1.094 -2.754 0.143", "H 2.542 1.225 -1.869", "H -0.242 -2.205 1.623", "H -2.738 -0.306 1.058", "H -1.205 -0.289 -1.838", "H -3.154 2.066 0.430", "H 0.997 2.223 -0.739", "H 0.164 3.224 0.157", "H 2.342 0.688 -0.395", "H 1.024 -1.729 -2.110", "H 1.569 -1.604 -0.648", "H -1.623 -1.930 0.044", "H -0.341 -2.647 -0.485"], "saddle 4": ["O 2.186 -0.718 0.490", "Si 1.086 -0.479 1.621", "O 0.384 -1.849 2.182", "F 1.761 0.140 2.961", "O -0.018 0.617 1.161", "Si -1.063 1.084 -0.051", "O -2.327 -0.054 0.425", "O -1.034 0.375 -1.587", "O -1.983 2.456 0.236", "O 0.272 2.211 -0.655", "O 2.473 1.246 -0.917", "O 0.791 -1.850 -1.633", "O -1.304 -2.625 0.176", "H 3.132 1.841 -0.526", "H -0.242 -2.272 1.540", "H -2.539 -0.028 1.369", "H -1.760 -0.254 -1.713", "H -2.890 2.251 0.507", "H 0.035 2.694 -1.461", "H 1.393 1.757 -0.805", "H 2.408 0.326 -0.259", "H 1.395 -1.554 -0.910", "H 0.262 -1.048 -1.817", "H -1.771 -1.753 0.212", "H -0.646 -2.515 -0.545"]}, "run_times": ["search by a learned potential (OrbMol-v2) plus a model of solvation (25 atoms): 612 s on 32 vCPUs (Intel Xeon).", "convergence of saddles, with the descents to their ends, by B3LYP-D4 in C-PCM water, in PySCF, 4 runs (25 atoms): 567 to 793 s each on 8 vCPUs (AMD EPYC).", "relaxation of the lowest candidates by B3LYP-D4 in C-PCM water, in PySCF, 5 runs (14 to 25 atoms): 283 to 440 s each on 8 vCPUs (AMD EPYC, Intel Xeon).", "vibrations by B3LYP-D4 in C-PCM water, in PySCF, 9 runs (14 to 25 atoms): 184 to 1,204 s each on 16 vCPUs (AMD EPYC, Intel Xeon).", "search by a learned potential (OrbMol-v2) plus a model of solvation, 2 runs (11 to 14 atoms): 110 to 298 s each on 16 vCPUs (AMD EPYC, Intel Xeon).", "relaxation of the lowest candidates by B3LYP-D4 in C-PCM water, in PySCF, 4 runs (3 to 11 atoms): 17 to 108 s each on 4 vCPUs (AMD EPYC).", "vibrations by B3LYP-D4 in C-PCM water, in PySCF, 4 runs (3 to 11 atoms): 7 to 101 s each on 4 vCPUs (AMD EPYC).", "search by a learned potential (OrbMol-v2) plus a model of solvation, 3 runs (3 to 9 atoms): 10 to 208 s each on 4 vCPUs (AMD EPYC).", "def2-TZVPD single points in PySCF, in four functionals in SMD water, and in ωB97M-V also in C-PCM and a vacuum, 13 runs (3 to 25 atoms): 18 to 1,344 s each on 4 vCPUs (AMD EPYC, Intel Xeon)."]}